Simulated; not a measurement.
{"formula": "BaSrAuGe3", "space_group": "Fmmm", "property": "electric field gradients and quadrupole couplings", "method": {"name": "r²SCAN", "program": "dft", "known_error": "These runs use's own PAW data, which differ from the ground state's."}, "notes": ["The gradients are for atoms at rest. Vzz is the tensor's principal value of largest size. A coupling is the size of eQVzz/h, for the isotope's tabulated quadrupole moment Q (Stone, IAEA, INDC(NDS)-0833, 2021). A site's number counts its element's sites in the structure's order.", "Spin–orbit coupling is left out, which can move the gradients at and beside Au. In our tests it moved some heavy elements' by next to nothing, and Bi's in Bi₂Se₃ by over half."], "caution": "Some of these results are doubtful; see the notes after them.", "values": {"sites": {"Ba": {"Vzz_1e21_V_per_m2": -2.53, "asymmetry": 0.87, "isotope": "137Ba", "quadrupole_coupling_size_MHz": 14.4, "highest_NQR_line_MHz": 8.09}, "Sr": {"Vzz_1e21_V_per_m2": 0.41, "asymmetry": 0.1, "isotope": "87Sr", "quadrupole_coupling_size_MHz": 3.05, "highest_NQR_line_MHz": 0.508}, "Au": {"Vzz_1e21_V_per_m2": 30.5, "asymmetry": 0.16, "Vzz_axis": "along b", "isotope": "197Au", "quadrupole_coupling_size_MHz": 403, "highest_NQR_line_MHz": 203}, "Ge1": {"Vzz_1e21_V_per_m2": -8.97, "asymmetry": 0.57, "isotope": "73Ge", "quadrupole_coupling_size_MHz": 42.5, "highest_NQR_line_MHz": 6.89}, "Ge2": {"Vzz_1e21_V_per_m2": 5.7, "asymmetry": 0.72, "isotope": "73Ge", "quadrupole_coupling_size_MHz": 27.0, "highest_NQR_line_MHz": 4.31}}}, "structure": {"cell": {"a": 8.739, "b": 9.605, "c": 15.154}, "sites": [["Ba", "8f", 0.25, 0.25, 0.25], ["Sr", "8h", 0, 0.2468, 0], ["Au", "8i", 0, 0, 0.3366], ["Ge", "8i", 0, 0, 0.164], ["Ge", "16n", 0.248, 0, 0.0811]], "relaxed_in": "r²SCAN", "starting_structure": "a calculated one from the Open Quantum Materials Database"}, "ground_state": {"method": "r²SCAN", "program": "dft", "energy_above_hull_meV_per_atom": 14, "magnetic_order": "none"}, "notes_on_the_results": {"notes": ["By Löwdin's projections in the DFT code, Au's d orbitals hold 9.61 electrons, and dxy + dx²−y² − (dxz + dyz)/2 − dz² is −0.05, with z along the axis of Vzz. These counts move charge from anions to cations, so they compare only between sites with like neighbours, and to about 0.03 electron. A positive imbalance makes Vzz more positive, but uneven p orbitals, which aren't counted, often outweigh it.", "The gradient at Au is less sure than the known error says. Those of linear gold(I) were 11 to 38% too small, and those of square-planar gold(III) up to 1.9 mm/s off, most of all where the measured one is near zero.", "At Ba, Sr, Ge1 and Ge2, a coarser mesh of k-points may change the gradient by up to a quarter, or by 0.04 × 10²¹ V/m² where it is small.", "Where the asymmetry is near 1, Vzz's sign and axis say little.", "The remaining notes are on the crystal's structure and ground state.", "Another structure of this formula, one from OQMD in space group Fmmm too but with its atoms arranged differently, lies 11 meV per atom below the crystal."]}, "run_times": {"this_property": ["r²SCAN single point with electric field gradients (12 atoms, 600 k-points): 2.4 min on 4 vCPUs (Intel Xeon).", "r²SCAN single point with electric field gradients on a coarser k-mesh as a check (12 atoms, 288 k-points): 52 s on 4 vCPUs (Intel Xeon).", "r²SCAN single point (12 atoms, 288 k-points): 20 s on 16 vCPUs (Intel Xeon).", "Together these used 18 vCPU-minutes."]}}